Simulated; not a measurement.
{"formula": "K2CoF4", "space_group": "C2/m", "property": "band gap and magnetic moments under pressure", "method": {"name": "r²SCAN+U (U = 2.3 eV on Co), from cells of slightly less and more volume with the shape and atoms relaxed, at 0 K", "program": "dft", "known_error": "In our tests of r²SCAN on nine mostly stiff crystals without moments, the gap's dE/d ln V was on average 1.0 eV from the measured one and its dE/dP 7 meV per GPa, though a soft crystal's error per GPa can be many times that, and those tests say nothing of a magnet's slopes."}, "notes": ["The remaining notes are on the crystal's structure and ground state.", "In our tests on five chlorides and bromides, the gap in r²SCAN with a U was up to 1.5 eV too narrow. We have tested no fluoride, whose gap may be several eV too narrow.", "r²SCAN+U can choose the wrong magnetic order, or give one to a crystal that really has none.", "With a U, an order of the d orbitals can distort a crystal far more than it really does."], "caution": "Some of these results are doubtful; see the notes after them.", "values": {"gap_slope_with_pressure_meV_per_GPa": -12.9, "gap_slope_with_log_volume_eV": 0.69, "least_direct_gap_slope_with_log_volume_eV": 0.66, "log_moment_slope_with_log_volume": 0.04, "hydrostatic_bulk_modulus_GPa": 53.3}, "structure": {"cell": {"a": 5.738, "b": 5.749, "c": 7.132, "beta": 113.69}, "sites": [["K", "4i", 0.3528, 0, 0.7103], ["Co", "2a", 0, 0, 0], ["F", "4e", 0.25, 0.25, 0], ["F", "4i", 0.1527, 0, 0.3111]], "relaxed_in": "r²SCAN+U (U = 2.3 eV on Co)", "starting_structure": "a calculated one from the Materials Project"}, "ground_state": {"method": "r²SCAN+U", "program": "dft", "energy_above_hull_meV_per_atom": 0, "band_gap_eV": 3.88, "magnetic_order": "antiferromagnetic"}, "notes_on_the_results": {"notes": ["With 2% less and more volume (steps of 0.02 in ln V), and the shape and atoms relaxed, in the same magnetic order, the pressure changes by +1.12 and −1.01 GPa, which is a bulk modulus of 53.3 GPa. Each 1% of volume changes a by 0.32%, b by 0.34% and c by 0.34%, and the angles too.", "The r²SCAN+U gap changes by −14 meV when squeezed and by +13 meV when stretched, so dE/d ln V is 0.69 eV and dE/dP is −12.9 meV per GPa.", "The least direct gap changes by −14 meV when squeezed and by +13 meV when stretched, so its dE/d ln V is 0.66 eV and its dE/dP is −12.4 meV per GPa.", "The integral of the spin density's size, which is 0.42 μB per atom, changes by −0.08% when squeezed and by +0.07% when stretched, so d ln m/d ln V is 0.04.", "A slope of under 1 eV in the volume is within the method's error, so even its sign is unsure.", "The remaining notes are on the crystal's structure and ground state.", "The crystal's structure is within 0.1 Å of space group I4/mmm.", "The crystal's relaxation began in space group I4/mmm with 7 atoms in the primitive cell, and didn't keep that symmetry."]}, "run_times": {"this_property": ["r²SCAN+U relaxation in a fixed cell, 7 runs (14 atoms, 192 k-points, spin-polarised): from 27 s (1 step) to 58 s (4 steps) on 16 vCPUs (AMD EPYC), summing to 4.8 min.", "r²SCAN+U single point with band energies, 3 runs (14 atoms, 192 k-points, bands at 59 k-points, spin-polarised): 21 to 24 s each on 16 vCPUs (AMD EPYC), summing to 69 s.", "Together these used 95 vCPU-minutes."]}}